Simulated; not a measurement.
{"formula": "C20H14N2O8", "space_group": "P-1", "property": "effective masses", "method": {"name": "r²SCAN+rVV10 without spin–orbit coupling or phonons, as the bare bands' conductivity masses, averaged over each edge's carriers at 300 K", "program": "The DFT code and BoltzTraP2 26.3.1"}, "notes": ["A carrier's mass is the harmonic mean over directions.", "The distance to the next band is the least at one k-point, among the states within 0.1 eV of the edge.", "A density-of-states mass gives the effective density of states at 300 K, and can lie under the conductivity mass where a band isn't parabolic.", "Values are capped at 50 mₑ. A heavier mass is only rough, and the interpolation's noise can make it far too light.", "Coordinates of k are in the reciprocal axes of the conventional cell."], "caution": "Some of these results are doubtful; see the notes after them.", "values": {"electron_mass_mₑ": 11, "electron_masses_by_direction_mₑ": {"at 2° from a": 5.0, "at 8° from c": 16, "normal to the ac plane": "over 50"}, "electron_density_of_states_mass_mₑ": 7.8, "effective_density_of_conduction_states_at_300_K_per_cm3": 5.5e+20, "conduction_bottom_at": "zone-boundary point k = (0.5, 0, 0.5)", "distance_to_the_next_conduction_band_eV": 1.52, "hole_mass_mₑ": 15, "hole_masses_by_direction_mₑ": {"at 20° from the normal to the ab plane": 6.6, "at 17° from [1−10]": 23, "at 32° from a": "over 50"}, "hole_density_of_states_mass_mₑ": 14, "effective_density_of_valence_states_at_300_K_per_cm3": 1.4e+21, "valence_top_at": "zone-boundary point k = (0.5, 0, 0.5)", "distance_to_the_next_valence_band_eV": 0.24}, "structure": {"cell": {"a": 3.629, "b": 10.012, "c": 12.196, "alpha": 67.95, "beta": 83.53, "gamma": 84.18}, "sites": [["C", "2i", 0.034, 0.2123, 0.2861], ["C", "2i", 0.0462, 0.659, 0.321], ["C", "2i", 0.0966, 0.9774, 0.4589], ["C", "2i", 0.1134, 0.7295, 0.1888], ["C", "2i", 0.1142, 0.29, 0.1677], ["C", "2i", 0.1684, 0.0673, 0.3347], ["C", "2i", 0.2879, 0.5373, 0.3171], ["C", "2i", 0.3677, 0.6018, 0.1907], ["C", "2i", 0.3788, 0.0071, 0.2588], ["C", "2i", 0.4502, 0.0898, 0.1403], ["H", "2i", 0.015, 0.4016, 0.1253], ["H", "2i", 0.1345, 0.7344, 0.6615], ["H", "2i", 0.2092, 0.8664, 0.4832], ["H", "2i", 0.2754, 0.3869, 0.4774], ["H", "2i", 0.3796, 0.2961, 0.0092], ["H", "2i", 0.3846, 0.9501, 0.9219], ["H", "2i", 0.4926, 0.8962, 0.2929], ["O", "2i", 0.005, 0.8409, 0.1117], ["O", "2i", 0.1418, 0.3043, 0.6015], ["O", "2i", 0.4095, 0.4147, 0.3936], ["O", "2i", 0.4344, 0.4323, 0.8861], ["N", "2i", 0.3186, 0.2281, 0.0985]], "relaxed_in": "r²SCAN+rVV10", "starting_structure": "a measured one from the Crystallography Open Database"}, "ground_state": {"method": "r²SCAN+rVV10", "program": "dft", "energy_above_hull_meV_per_atom": 295, "magnetic_order": "none"}, "notes_on_the_results": {"notes": ["Electrons, whose edge lies at the zone-boundary point k = (0.5, 0, 0.5): 4.97 mₑ at 2° from a, 15.5 at 8° from c and 480 normal to the ac plane, with a harmonic mean of 11.2. Their density-of-states mass, with all bands and valleys, is 7.82 mₑ. At the edge's own wavevector, the next band lies 1.65 eV higher. Among the states within 0.1 eV of the edge, that vertical distance falls to about 1.52 eV.", "Holes, whose edge lies at the zone-boundary point k = (0.5, 0, 0.5): 6.60 mₑ at 20° from the normal to the ab plane, 23.4 at 17° from [1−10] and 310 at 32° from a, with a harmonic mean of 15.2. Their density-of-states mass, with all bands and valleys, is 14.3 mₑ. At the edge's own wavevector, the next band lies 0.40 eV lower. Among the states within 0.1 eV of the edge, that vertical distance falls to about 0.24 eV.", "The gap of these bands, 1.16 eV, is well under HSE06's with spin–orbit coupling, 2.29, so their edges may be other states than the real ones, or have other shapes.", "The remaining notes are on the crystal's structure and ground state.", "Its volume ends 6% smaller than in the measured structure from which it began. The calculation leaves out thermal and zero-point expansion.", "In our tests on crystals of molecules, so narrow a gap in r²SCAN+rVV10 was typically 25 to 40% narrower than HSE06's, which may itself be too narrow."], "on_the_method": {"known_error": "We have no test on crystals of molecules or on bands as narrow as its electrons' and holes', whose masses depend strongly on the functional, and whose real carriers often hop as small polarons."}}, "run_times": {"this_property": ["r²SCAN+rVV10 single point with band energies, 5 runs (44 atoms, 32 k-points): from 7 s (bands at 1 k-point) to 39 s (bands at 320 k-points) on 16 vCPUs, summing to 2.1 min.", "BoltzTraP2, band interpolation and Boltzmann transport (44 atoms, 3 bands, 323 irreducible k-points): 2 s on 4 vCPUs (AMD EPYC).", "Together these used 34 vCPU-minutes."]}}